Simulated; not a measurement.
{"formula": "Ba3Sc2WO9", "space_group": "P-3m1", "property": "band gap", "method": {"name": "HSE06, without phonons or spin–orbit coupling, but for the values that name the coupling", "program": "dft", "known_error": "In our tests on 25 oxides of early transition metals to which it gave 2 to 4 eV, HSE06 missed the measured gap, mostly an edge of absorption, by 0.4 eV on average, and was usually too wide."}, "notes": ["The change that spin–orbit coupling makes to the gap is from HSE06 made self-consistent with it."], "structure": {"cell": {"a": 5.823, "c": 7.149}, "sites": [["Ba", "1a", 0, 0, 0], ["Ba", "2d", "1/3", "2/3", 0.3243], ["Sc", "2d", "1/3", "2/3", 0.8431], ["W", "1b", 0, 0, 0.5], ["O", "3e", 0.5, 0, 0], ["O", "6i", 0.157, 0.843, 0.6546]], "relaxed_in": "r²SCAN", "starting_structure": "a calculated one, made by putting other elements into a structure from the Materials Project or the Crystallography Open Database and relaxing it with the learned potential PET-OMat"}, "values": {"band_gap_eV": 3.87, "gap_type": "indirect", "valence_top_at": "A", "conduction_bottom_at": "Γ", "least_direct_gap_eV": 3.96, "least_direct_gap_at": "Γ", "band_gap_with_spin_orbit_eV": 3.79, "least_direct_gap_with_spin_orbit_eV": 3.86}, "ground_state": {"method": "r²SCAN", "program": "dft", "energy_above_hull_meV_per_atom": 0, "band_gap_eV": 2.9, "band_gap_with_spin_orbit_eV": 2.83, "magnetic_order": "none"}, "run_times": {"this_property": ["HSE06 single point with band energies (15 atoms, 4×4×4 k-mesh, bands at 1 k-point): 25 s on 16 vCPUs (AMD EPYC).", "HSE06 single point (15 atoms, 18 k-points): 7 s on 16 vCPUs (AMD EPYC).", "HSE06+SOC single point (15 atoms, 18 k-points): 70 s on 16 vCPUs (AMD EPYC).", "Together these used 27 vCPU-minutes."]}}